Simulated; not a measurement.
{"formula": "Zr5NiSn3", "space_group": "P6_3/mcm", "property": "Mössbauer parameters", "of": {"nucleus": "119Sn"}, "method": {"name": "r²SCAN", "program": "dft", "known_error": "In our tests its isomer shifts missed 27 measured ones by 0.12 mm/s on average, and its splittings were typically a quarter off, and too large for tin(II)."}, "notes": ["The parameters are for atoms at rest. Velocities are for the γ ray of 23.87 keV. The splitting has the sign of eQVzz, for the excited level's tabulated quadrupole moment Q of −132 mb (Stone, IAEA, INDC(NDS)-0833, 2021).", "The isomer shift is against CaSnO₃ or SnO₂, from the density at the nucleus by a straight line that is fitted to the measured shifts of 27 sites. How well it ranks similar crystals hasn't been tested.", "Spin–orbit coupling is left out, which can move the gradients at and beside Sn. In our tests it moved some heavy elements' by next to nothing, and Bi's in Bi₂Se₃ by over half.", "Where the asymmetry is near 1, the signs and Vzz's axis say little."], "structure": {"cell": {"a": 8.64, "c": 5.854}, "sites": [["Zr", "4d", "1/3", "2/3", 0], ["Zr", "6g", 0.2519, 0, 0.25], ["Ni", "2b", 0, 0, 0], ["Sn", "6g", 0.608, 0, 0.25]], "relaxed_in": "r²SCAN", "starting_structure": "a calculated one from the Open Quantum Materials Database"}, "values": {"sites": {"Sn": {"isomer_shift_mm_per_s": 1.71, "quadrupole_splitting_mm_per_s": -0.92, "Vzz_1e21_V_per_m2": 9.99, "asymmetry": 0.85, "Vzz_axis": "along c"}}}, "ground_state": {"method": "r²SCAN", "program": "dft", "energy_above_hull_meV_per_atom": 27, "magnetic_order": "none"}, "notes_on_the_results": {"notes": ["By Löwdin's projections, Sn's valence shell holds 1.34 s and 3.17 p electrons, of which the p orbital along the axis of Vzz holds 0.99 electrons, and the two across it 1.09 each on average. These counts move charge from anions to cations, so they compare only between sites with like neighbours, and to about 0.03 electron. In our tests an imbalance of under 0.2 electron followed the gradient poorly. In a few test crystals an s electron was worth about +3.6 mm/s of shift, and a p electron −0.4."]}, "run_times": {"this_property": ["r²SCAN single point with electric field gradients, 2 runs (18 atoms): 34 s (324 k-points) and 40 s (704 k-points) on 16 vCPUs (Intel Xeon).", "r²SCAN single point (18 atoms, 324 k-points): 24 s on 16 vCPUs (Intel Xeon).", "Together these used 26 vCPU-minutes."]}}